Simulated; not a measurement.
{"formula": "ScGa2AlS6", "space_group": "C2/c", "property": "band gap under pressure", "method": {"name": "r²SCAN, from cells of slightly less and more volume with the shape and atoms relaxed, at 0 K", "program": "dft", "known_error": "In our tests of r²SCAN on nine mostly stiff crystals without moments, the gap's dE/d ln V was on average 1.0 eV from the measured one and its dE/dP 7 meV per GPa, though a soft crystal's error per GPa can be many times that."}, "notes": ["The remaining notes are on the crystal's structure and ground state.", "The gap in r²SCAN is typically 20 to 30% too narrow, by our tests."], "caution": "Some of these results are doubtful; see the notes after them.", "structure": {"cell": {"a": 11.756, "b": 10.993, "c": 6.317, "beta": 100.45}, "sites": [["Sc", "4e", 0, 0.094, 0.25], ["Ga", "8f", 0.1812, 0.4101, 0.2954], ["Al", "4e", 0, 0.7328, 0.25], ["S", "8f", 0.1162, 0.0945, 0.6376], ["S", "8f", 0.1201, 0.2468, 0.0925], ["S", "8f", 0.13, 0.4111, 0.6266]], "relaxed_in": "r²SCAN", "starting_structure": "a calculated one from the Alexandria database"}, "values": {"gap_slope_with_pressure_meV_per_GPa": -3.1, "gap_slope_with_log_volume_eV": 0.24, "least_direct_gap_slope_with_log_volume_eV": 0.26, "hydrostatic_bulk_modulus_GPa": 78.7}, "ground_state": {"method": "r²SCAN", "program": "dft", "energy_above_hull_meV_per_atom": 51, "band_gap_eV": 1.58, "magnetic_order": "none"}, "notes_on_the_results": {"notes": ["With 2% less and more volume (steps of 0.02 in ln V), and the shape and atoms relaxed, the pressure changes by +1.64 and −1.51 GPa, which is a bulk modulus of 78.7 GPa. Each 1% of volume changes a by 0.38%, b by 0.37% and c by 0.27%, and the angles too.", "The r²SCAN gap changes by −6 meV when squeezed and by +4 meV when stretched, so dE/d ln V is 0.24 eV and dE/dP is −3.1 meV per GPa.", "The least direct gap changes by −7 meV when squeezed and by +3 meV when stretched, so its dE/d ln V is 0.26 eV and its dE/dP is −3.3 meV per GPa. The two sides differ, so that slope is rough.", "A slope of under 1 eV in the volume is within the method's error, so even its sign is unsure."]}, "run_times": {"this_property": ["r²SCAN relaxation in a fixed cell, 7 runs (20 atoms, 108 k-points): from 20 s (4 steps) to 44 s (5 steps) on 16 vCPUs (Intel Xeon), summing to 4.0 min.", "r²SCAN single point with band energies, 3 runs (20 atoms, bands at 33 k-points): from 10 s (30 k-points) to 33 s (24 k-points) on 16 vCPUs (Intel Xeon), summing to 55 s.", "Together these used 79 vCPU-minutes."]}}